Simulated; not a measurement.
{"formula": "CeMnAsO", "space_group": "P4/nmm", "property": "lattice thermal conductivity", "of": {"temperature_K": 600}, "method": {"name": "the phonons' Boltzmann equation with three-phonon, four-phonon and isotope scattering but none by spins, and wave-like tunnelling between branches, on forces from r²SCAN", "program": "The DFT code, phono3py 4.13 and FourPhonon 1.3, with our own scripts for the force constants", "known_error": "In our test of r²SCAN near 300 K on 44 crystals that are bonded in three dimensions, it lay typically 13% above single crystals' measured values and 50% above polycrystals', and one in ten was off by a factor of 2. None of those was a metal or a magnet, or held hydrogen."}, "notes": ["The crystal is taken as perfectly ordered, and any mixing of its elements on one kind of site, as in a solid solution, would usually lower the conductivity, and greatly if their masses differ widely.", "The conductivity is a mean over directions, for the perfect lattice as it is at 0 K, whether or not that survives to this temperature.", "The force constants were fitted to the forces in 90 randomly displaced supercells, without the long-range forces of Born charges, for which the crystal's gap in r²SCAN is too narrow.", "The strongest bonds set the cubic forces' share, which says little of a loosely held atom.", "The carriers' medians are weighted by the heat that each mode carries, and that of the free path needn't be the product of the other two. These medians follow whichever modes still carry the heat, so more scattering can raise them.", "The carriers' speed along a direction is only its part that way, and the figures that name no direction are of the mean.", "Branches are counted from the lowest at each wavevector.", "The phonons' mesh has 1,183 wavevectors, and a listed mode's share of the heat is that of all its equivalent wavevectors together. The modes nearest Γ also stand for the longer waves that the mesh misses, so their shares, and those of the lowest frequencies, depend on the mesh.", "Tunnelling between branches is in the conductivity, and is left out of the shares of the heat and of the medians.", "The heat capacity and the diffusivity too are the vibrations' alone.", "Wavevectors q are in the reciprocal axes of the conventional cell.", "The remaining notes are on the crystal's structure and ground state.", "r²SCAN leaves the 4f electron of trivalent Ce at the Fermi level, which can make an insulator a metal. A partly filled 4f shell has several states in r²SCAN, and a calculation can end in one that is up to 0.1 eV per atom above the lowest.", "Beside the open 4f shell of trivalent Ce, Eu or Yb, the gap in r²SCAN usually opens at the 4f levels, and was 4 to 8 times too narrow in our tests on five oxides.", "r²SCAN can choose the wrong magnetic order, or give one to a crystal that really has none."], "caution": "Some of these results are doubtful; see the notes after them.", "structure": {"origin_choice": 2, "cell": {"a": 4.082, "c": 8.903}, "sites": [["Ce", "2c", 0.25, 0.25, 0.3672], ["Mn", "2a", 0.75, 0.25, 0], ["As", "2c", 0.25, 0.25, 0.8307], ["O", "2b", 0.75, 0.25, 0.5]], "relaxed_in": "r²SCAN", "starting_structure": "a calculated one from the Materials Project"}, "values": {"conductivity_W_per_m_K": 3.9, "conductivity_by_axis_W_per_m_K": {"a": 5.0, "b": 5.0, "c": 1.8}, "isotopically_pure_conductivity_W_per_m_K": 3.9, "conductivity_in_100_nm_grains_W_per_m_K": 2.9, "conductivity_by_axis_within_one_100_nm_grain_W_per_m_K": {"a": 3.9, "b": 3.9, "c": 0.97}, "frequency_below_which_heat_is_carried_in_100_nm_grains_cm-1": {"50%": 73, "90%": 311}, "percent_of_heat_by_the_lowest_three_branches_in_100_nm_grains": 52, "lattice_thermal_diffusivity_mm2_per_s": 1.8, "isochoric_heat_capacity_MJ_per_m3_K": 2.18, "heat_carriers": {"median_free_path_nm": 15, "median_speed_km_per_s": 2.3, "median_lifetime_ps": 6.8, "percent_of_heat_capacity_that_carries_half_the_heat": 2.0}, "heat_carriers_along_the_best_direction": {"median_speed_km_per_s": 1.9, "median_lifetime_ps": 5.2, "percent_of_heat_capacity_that_carries_half_the_heat": 1.9}, "heat_carriers_along_the_worst_direction": {"median_speed_km_per_s": 1.7, "median_lifetime_ps": 25, "percent_of_heat_capacity_that_carries_half_the_heat": 0.12}, "frequency_below_which_heat_is_carried_cm-1": {"50%": 60, "90%": 274}, "percent_of_heat_by_frequency_cm-1": {"0 to 50": 41, "50 to 100": 33, "100 to 150": 10, "150 to 200": 3, "200 to 250": 2, "250 to 300": 2, "300 to 350": 5, "over 350": 4}, "percent_of_heat_by_branch": {"1": 20, "2": 21, "3": 23, "4": 4, "5": 6, "6": 3, "7 to 24": 24}, "modes_that_carry_the_most_heat": [{"branch": 3, "at": "q = (0, 0, 1/7)", "equivalent_wavevectors": 2, "frequency_cm-1": 20, "speed_km_per_s": 3.6, "lifetime_ps": 160, "percent_of_heat": 4.2}, {"branch": 3, "at": "q = (1/13, 0, 0)", "equivalent_wavevectors": 4, "frequency_cm-1": 30, "speed_km_per_s": 4.7, "lifetime_ps": 39, "percent_of_heat": 4.2}, {"branch": 1, "at": "q = (1/13, 0, 1/7)", "equivalent_wavevectors": 8, "frequency_cm-1": 19, "speed_km_per_s": 2.3, "lifetime_ps": 72, "percent_of_heat": 3.0}, {"branch": 2, "at": "q = (1/13, 0, 0)", "equivalent_wavevectors": 4, "frequency_cm-1": 19, "speed_km_per_s": 2.9, "lifetime_ps": 68, "percent_of_heat": 2.9}, {"branch": 3, "at": "q = (1/13, 0, 1/7)", "equivalent_wavevectors": 8, "frequency_cm-1": 35, "speed_km_per_s": 4.2, "lifetime_ps": 14, "percent_of_heat": 2.0}, {"branch": 2, "at": "q = (1/13, 1/13, 0)", "equivalent_wavevectors": 4, "frequency_cm-1": 27, "speed_km_per_s": 2.9, "lifetime_ps": 46, "percent_of_heat": 1.6}, {"branch": 3, "at": "q = (1/13, 1/13, 0)", "equivalent_wavevectors": 4, "frequency_cm-1": 41, "speed_km_per_s": 4.3, "lifetime_ps": 21, "percent_of_heat": 1.6}, {"branch": 2, "at": "q = (1/13, 0, 1/7)", "equivalent_wavevectors": 8, "frequency_cm-1": 22, "speed_km_per_s": 2.7, "lifetime_ps": 24, "percent_of_heat": 1.4}], "heat_capacity_weighted_anharmonic_linewidth_percent_of_frequency": 3.4, "cubic_forces_at_classical_thermal_displacements_percent_of_harmonic": 25, "four_phonon_percent_of_heat_carrying_phonons_scattering": 13, "tunnelling_percent_of_conductivity": 3}, "ground_state": {"method": "r²SCAN", "program": "dft", "energy_above_hull_meV_per_atom": 0, "magnetic_order": "antiferromagnetic"}, "notes_on_the_results": {"notes": ["The forces are those of the antiferromagnetic state that was calculated, at 0 K. Its spins then have less symmetry than the crystal, so the fit averages the force constants over their domains, and misses the harmonic forces by 3.9%. Heat that the spins carry is left out, and so is their scattering of phonons. That scattering would lower the lattice's part, above all where the spins are disordered. In our test at 300 K, MnF₂, MnO and MnTe, and NiO and Fe₂O₃ with a U, came out at 0.7 to 1.4 times their measured conductivities, but Cr₂O₃ at 3.4 times.", "The conductivity would be 16% higher without four-phonon scattering, and 4% lower in the relaxation-time approximation.", "Our own correction for the longest sound waves, which phono3py's mesh samples poorly, gives 10% of the conductivity.", "The grains' walls are taken to scatter every phonon. The conductivity in grains includes 0.13 W/(m K) of tunnelling, which was calculated again with the walls' scattering added to the modes' widths. The values by axis within one grain include tunnelling.", "Tunnelling isn't calculated again for the mean values without four-phonon scattering and with one isotope of each element, but is held at 0.13 W/(m K).", "By the fitted force constants, the lowest optical mode at Γ is 61 cm⁻¹, moving the atoms mostly perpendicular to c, with 43% of its kinetic energy on Ce, 28% on As and 27% on Mn; and the lowest mode of the waves that double the cell, at Z, is 29 cm⁻¹, moving the atoms mostly perpendicular to c, with 90% of its kinetic energy on Ce. Under 40 cm⁻¹ the fit can be off by tens of cm⁻¹, and can hide a weak instability. A mode can be low because its atoms are heavy, so these shares needn't show which atom is held most loosely.", "The fitted force constants give no imaginary phonon.", "Its harmonic spectrum, by frozen waves, isn't settled, since shifts of the atoms by about 0.003 Å changed the energy or the moments by more than harmonic forces allow. So its stability isn't known, and the same may have spoilt the numbers here.", "The remaining notes are on the crystal's structure and ground state.", "In its magnetic order, a distortion shifts atoms by up to 0.02 Å, which is averaged out in the structure that is given."]}, "run_times": {"this_property": ["Drawing of randomly displaced supercells: 1 s on 4 vCPUs (AMD EPYC).", "r²SCAN single point, 94 runs (spin-polarised): from 81 s (24 atoms, 36 k-points) to 15 min (40 atoms, 4×4×4 k-mesh) on 16 vCPUs (AMD EPYC), summing to 7.3 h.", "phono3py and FourPhonon, phonon Boltzmann transport with three-phonon scattering and randomly sampled four-phonon processes, after a fit of force constants to given forces (8 atoms, 1,183 three-phonon q-points): 2.8 min on 16 vCPUs (AMD EPYC).", "Together these used 117 vCPU-hours."]}}